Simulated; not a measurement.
{"formula": "Sr2TiTaO6", "space_group": "P4/mmm", "property": "magnetocrystalline anisotropy and orbital moments", "method": {"name": "r²SCAN with spin–orbit coupling, by second variation with a local stand-in for r²SCAN's exchange–correlation kernel in the spins' response", "program": "dft", "known_error": "On 20 ferromagnetic metals in our tests, given their measured structures and orders, it had the measured easy direction for 15 and the anisotropy constant within a factor of two for 10, but another order can reverse its sign."}, "notes": ["These values belong to the calculated collinear order, which may well not be the real one, and another order would have others.", "The finest k-mesh has 1,600 points, with 143 empty bands and a smearing of 0.1 eV.", "The remaining notes are on the crystal's structure and ground state.", "r²SCAN+U can choose the wrong magnetic order, or give one to a crystal that really has none.", "A U can give moments to a compound with one d electron that really has none, as it does the metal SrVO₃, and VO₂, whose ions really pair."], "caution": "The crystal's structure or ground state is in some doubt; see the notes after the results.", "structure": {"cell": {"a": 3.979, "c": 8.007}, "sites": [["Sr", "2g", 0, 0, 0.2301], ["Ti", "1c", 0.5, 0.5, 0], ["Ta", "1d", 0.5, 0.5, 0.5], ["O", "2e", 0, 0.5, 0.5], ["O", "2f", 0, 0.5, 0], ["O", "2h", 0.5, 0.5, 0.254]], "relaxed_in": "r²SCAN+U (U = 1.4 eV on Ti)", "starting_structure": "a calculated one from the Alexandria database"}, "values": {"anisotropy_constant_MJ_per_m3": null}, "ground_state": {"method": "r²SCAN+U", "program": "dft", "energy_above_hull_meV_per_atom": 15, "magnetic_order": "antiferromagnetic"}, "notes_on_the_results": {"notes": ["None of the figures below is given as a value, since it is an oxide or a halide that comes out as a metal, which is often false and then spoils the anisotropy.", "Spin–orbit coupling is added to the collinear state by second variation. In r²SCAN the spin moments within atomic spheres are Ti ±0.36 μB. This calculation leaves out the U, so its moments and gap differ from the ground state's.", "The spins come out lying in the plane at right angles to c. Along c they cost 0.299 meV per magnetic atom more, so K = −0.378 MJ/m³, to within about 0.077 from the k-points and their smearing.", "Orbital moments within atomic spheres, in second variation, with the spins along c and then along a, and positive where parallel to the atom's spin: Ti −0.009 and −0.014 μB.", "In the calculated order, spins are parallel out to 7.96 Å, and opposed in all of the Ti–Ti pairs at 8.01 Å and in none at 8.90 Å. The real crystal's pattern can be another.", "The remaining notes are on the crystal's structure and ground state.", "The crystal lies 15 meV per atom above another structure of this formula, one from Alexandria in space group R-3m.", "The crystal comes out as a metal with its U, which suits insulators: a U favours moments, and an order of charges or orbitals that would open a gap can be missed."]}, "run_times": {"this_property": ["r²SCAN single point with force-theorem magnetic anisotropy, 2 runs (20 atoms, 200 k-points, spin-polarised): 38 s and 2.0 min (1,600-point k-mesh for the non-self-consistent bands) on 16 vCPUs (AMD EPYC).", "pymatgen, Ewald sums of magnetic dipoles: 1 s on 4 vCPUs (Intel Xeon).", "Together these used 43 vCPU-minutes."]}}